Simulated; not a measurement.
{"formula": "CuWO4", "space_group": "P2/c", "property": "infrared spectrum", "method": {"name": "PBEsol+U (U = 7 eV on Cu and 6.2 eV on W), from the harmonic vibrations at Γ and the Born charges", "program": "dft", "known_error": "In our tests of r²SCAN on 200 measured infrared and Raman lines of 41 crystals, half of the frequencies were within 1.6% and nine in ten within 7%, soft ones worst, but no intensity was compared with a measurement; none of those tests was in PBEsol+U."}, "notes": ["By symmetry, the optical modes are 8Ag + 10Bg, seen in Raman spectra alone; and 7Au + 8Bu, seen in infrared spectra alone.", "The lines are at their harmonic, transverse frequencies. Stability away from Γ wasn't calculated. Only some are described one by one, mostly the strongest. Intensities are areas, averaged over directions and for a mole of the formula as it's written. A relative one has the largest as 100, and is null where symmetry forbids the line. Brackets give the direction of the field that is absorbed. Only the main shares of the kinetic energy are given. A line with no motion named may still stretch bonds.", "The values leave out spin–orbit coupling.", "The remaining notes are on the crystal's structure and ground state.", "r²SCAN can choose the wrong magnetic order, or give one to a crystal that really has none."], "caution": "Some of these results are doubtful; see the notes after them.", "values": {"infrared_active_lines": 15, "strongest_line_cm-1": 755, "its_intensity_km_per_mol": 1499, "total_intensity_km_per_mol": 6441, "highest_polar_longitudinal_frequency_cm-1": 924, "lines": [{"frequency_cm-1": 102, "symmetry": "Bg", "relative_intensity": null, "raman_active": true, "kinetic_energy": "W 84%"}, {"frequency_cm-1": 293, "symmetry": "Bu (⊥ b)", "relative_intensity": 33, "raman_active": false, "kinetic_energy": "O 54%, Cu 29%, W 17%"}, {"frequency_cm-1": 326, "symmetry": "Au (∥ b)", "relative_intensity": 23, "raman_active": false, "kinetic_energy": "O 86%"}, {"frequency_cm-1": 446, "symmetry": "Bu (⊥ b)", "relative_intensity": 30, "raman_active": false, "kinetic_energy": "O 94%", "motion": "stretches W–O"}, {"frequency_cm-1": 497, "symmetry": "Au (∥ b)", "relative_intensity": 45, "raman_active": false, "kinetic_energy": "O 96%", "motion": "stretches W–O"}, {"frequency_cm-1": 511, "symmetry": "Bu (⊥ b)", "relative_intensity": 86, "raman_active": false, "kinetic_energy": "O 90%", "motion": "stretches W–O"}, {"frequency_cm-1": 667, "symmetry": "Au (∥ b)", "relative_intensity": 30, "raman_active": false, "kinetic_energy": "O 97%", "motion": "stretches W–O"}, {"frequency_cm-1": 755, "symmetry": "Bu (⊥ b)", "relative_intensity": 100, "raman_active": false, "kinetic_energy": "O 91%", "motion": "stretches W–O"}, {"frequency_cm-1": 874, "symmetry": "Au (∥ b)", "relative_intensity": 32, "raman_active": false, "kinetic_energy": "O 99%", "motion": "stretches W–O"}, {"frequency_cm-1": 907, "symmetry": "Ag", "relative_intensity": null, "raman_active": true, "kinetic_energy": "O 97%", "motion": "stretches W–O"}], "all_absorbing_lines_cm-1": [118, 167, 228, 240, 258, 293, 326, 347, 417, 446, 497, 511, 667, 755, 874], "their_relative_intensities": [8, 2, 17, 0, 11, 33, 23, 9, 3, 30, 45, 86, 30, 100, 32]}, "structure": {"cell": {"a": 4.681, "b": 5.512, "c": 5.071, "beta": 95.15}, "sites": [["Cu", "2e", 0, 0.1639, 0.25], ["W", "2f", 0.5, 0.6854, 0.25], ["O", "4g", 0.2492, 0.1091, 0.8701], ["O", "4g", 0.2802, 0.3923, 0.4213]], "relaxed_in": "r²SCAN", "starting_structure": "a calculated one from the Materials Project"}, "ground_state": {"method": "r²SCAN", "program": "dft", "energy_above_hull_meV_per_atom": 16, "magnetic_order": "antiferromagnetic"}, "notes_on_the_results": {"notes": ["Perturbation theory here doesn't take r²SCAN with spin, so the crystal was relaxed again in PBEsol+U, with a U of 7 eV on Cu and 6.2 eV on W. These results are for that crystal, and the structure that is given is the one from which it began. The new cell is 0.3% larger, and its gap on the k-mesh is 1.83 eV.", "The second strongest line, at 511 cm⁻¹, is 86% as strong as the strongest, so a small error could make them change places.", "The Born charges, as means over directions and each element's atoms, are 2.72 for Cu, 6.64 for W and −2.34 for O.", "The remaining notes are on the crystal's structure and ground state.", "Another structure of this formula, a measured one (COD 2101692) in space group P-1, lies 11 meV per atom below the crystal.", "Without a U, the gap in r²SCAN of a compound with moments on an open d shell can be several times too narrow."]}, "run_times": {"this_property": ["PBEsol+U single point, 4 runs (24 atoms, spin-polarised): from 8 s (20 k-points, light settings) to 35 s (36 k-points) on 4 vCPUs (AMD EPYC), summing to 82 s.", "PBEsol+U single point (24 atoms, 144 k-points, spin-polarised): 44 s on 16 vCPUs (AMD EPYC).", "PBEsol+U search for the lowest filling of the orbitals, 2 runs (24 atoms, 12 k-points, spin-polarised, light settings): 6 to 54 s each on 4 vCPUs (AMD EPYC).", "PBEsol+U relaxation (24 atoms, 36 k-points, spin-polarised, 8 steps): 77 s on 16 vCPUs (AMD EPYC).", "PBEsol+U single point with band energies, 3 runs (24 atoms, 144 k-points, spin-polarised): from 24 s (bands at 64 k-points) to 84 s (bands at 109 k-points) on 16 vCPUs, summing to 2.4 min.", "PBEsol+U DFPT Γ-point phonons, permittivity and Born charges with their ground state (24 atoms, 60 k-points, 320-point k-mesh for the field's response in a reduced basis, spin-polarised): 25 min on 16 vCPUs (AMD EPYC).", "Together these used 7.9 vCPU-hours."]}}